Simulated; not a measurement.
{"formula": "K3TlMn2Cl9", "space_group": "P-3m1", "property": "relaxed structure and formation energy", "method": {"name": "r²SCAN+U+rVV10 (U = 1.7 eV on Mn)", "program": "dft", "known_error": "On oxides and halides with a U in our tests, it missed measured formation enthalpies by 0.03 eV per atom and volumes by 2% on average. Its competing phases and elements may have used any of our builds. Put on one zero, their energies agreed within 0.13 meV per atom in nine of ten, but about one magnetic run in fifty ended in another state."}, "notes": ["A learned potential took the relaxation's first steps, and DFT finished it. No distortion of lower symmetry was looked for, except any that an order of spins or orbitals brings, so the crystal may be unstable against one.", "The values with spin–orbit coupling rest on a further run, with no atom moved and the spins started along c. All the others leave it out.", "The hull is built from a list of measured and predicted phases of these elements, in the same method. Most of those were relaxed by a learned potential and then loosely by DFT, which in a few left the potential's cell as it was.", "The energies of the metals with a U, and of O₂, F₂ and Cl₂, each have a shift that is fitted to measured formation enthalpies.", "A label such as K1 counts that element's sites, in the structure's order.", "The formation energy is relative to bcc K, hcp Tl, Mn's fitted energy and Cl₂'s fitted energy.", "Our list of phases has no other structure of this formula, so none was compared.", "r²SCAN+U+rVV10 can choose the wrong magnetic order, or give one to a crystal that really has none."], "caution": "Some of these results are doubtful; see the notes after them.", "values": {"formation_energy_eV_per_atom": -1.707, "energy_above_hull_meV_per_atom": 79, "band_gap_eV": 0.0, "states_at_fermi_level_per_eV_per_atom": 0.08, "unenhanced_sommerfeld_coefficient_mJ_per_K2_per_mol_of_atoms": 0.18, "density_g_per_cm3": 3.03, "volume_Å3_per_atom": 27.39, "magnetic_order": "antiferromagnetic", "kind_of_order_is_decided_in_this_method": true, "net_moment_μB_per_formula_unit": 0.0, "formation_energy_with_spin_orbit_eV_per_atom": -1.698, "band_gap_with_spin_orbit_eV": 0.0, "states_at_fermi_level_with_spin_orbit_per_eV_per_atom": 0.08, "dimensions_of_bonding": 3, "is_polar": false, "nearest_neighbours_Å": {"Mn–Cl": 2.44, "Tl–Cl": 2.77, "K–Cl": 3.4}, "neighbours": {"K1": "12 Cl (6 at 3.55 and 6 at 3.59 Å) [KCl₁₂ cuboctahedron]", "K2": "9 Cl (3 at 3.40 and 6 at 3.59 Å) [3 more Cl at 4.18 Å]", "Tl": "6 Cl at 2.77 Å [TlCl₆ octahedron, angles 84 to 96°]", "Mn": "6 Cl (3 at 2.44 and 3 at 2.53 Å) [MnCl₆ octahedron]", "Cl1": "2 Mn at 2.53 Å (180° apart) and 4 K (2 at 3.40 and 2 at 3.59 Å)", "Cl2": "1 Mn at 2.44 Å, 1 Tl at 2.77 Å (Mn–Cl–Tl 175°) and 3 K (1 at 3.55 and 2 at 3.59 Å)"}, "lowest_mixture_of_other_formulas": [{"formula": "KMnCl3", "space_group": "Pnma", "share_of_atoms": 0.667, "formation_energy_eV_per_atom": -1.919, "structure_is_from": "the Materials Project"}, {"formula": "K3TlCl6", "space_group": "P2_1/c", "share_of_atoms": 0.222, "formation_energy_eV_per_atom": -1.738, "structure_is_by_analogy": true}, {"formula": "Tl2Cl3", "space_group": "Pnma", "share_of_atoms": 0.111, "formation_energy_eV_per_atom": -1.08, "structure_is_from": "the Materials Project"}], "energy_above_that_mixture_meV_per_atom": 79}, "structure": {"cell": {"a": 7.18, "c": 9.203}, "sites": [["K", "1a", 0, 0, 0], ["K", "2d", "1/3", "2/3", 0.2928], ["Tl", "1b", 0, 0, 0.5], ["Mn", "2d", "1/3", "2/3", 0.8426], ["Cl", "3e", 0.5, 0, 0], ["Cl", "6i", 0.1717, 0.8283, 0.6915]], "relaxed_in": "r²SCAN+U+rVV10 (U = 1.7 eV on Mn)", "before_relaxation": {"source": "a calculated one from the Alexandria database", "space_group": "P-3m1", "cell": {"a": 7.087, "c": 10.298}, "sites": [["K", "1a", 0, 0, 0], ["K", "2d", "1/3", "2/3", 0.2481], ["Tl", "1b", 0, 0, 0.5], ["Mn", "2d", "1/3", "2/3", 0.8477], ["Cl", "3e", 0.5, 0, 0], ["Cl", "6i", 0.1702, 0.8298, 0.7261]]}}, "notes_on_the_results": {"notes": ["The states at the Fermi level are averaged over about 0.1 eV. Its bands overlap so little that this average may be what gives it most of them, so they and the Sommerfeld coefficient are only rough.", "The crystal's relaxation moved far from the starting structure.", "Through its 6 Cl, Tl shares corners with 6 Mn. Through its 6 Cl, Mn shares corners with 3 Tl and 3 Mn (Mn–Cl–Mn 180°). That count leaves out K.", "Occupations of the d shells' natural orbitals, out of 1 for each spin, with U = 1.7 eV on Mn: Mn, majority 1.00 × 3, 0.97 × 2 and minority 0.12 × 2, 0.03 × 3.", "The electrons with a U may settle in several states, and this is the lowest that a search found in this cell.", "It has no gap, as the valence and conduction bands overlap, by at least 0.13 eV.", "With spin–orbit coupling it has no gap, as the valence and conduction bands overlap by at least 0.12 eV. Without it there is none, as they overlap by at least 0.13 eV. The two overlaps come from different k-points, so a change in them needn't all be the coupling's.", "The crystal comes out as a metal with its U, which suits insulators: a U favours moments, and an order of charges or orbitals that would open a gap can be missed."]}, "run_times": {"relaxation_and_ground_state": ["The learned potential PET-OMat, first guess at the structure, which DFT may not use (15 atoms): 9 s on 4 vCPUs (Intel Xeon).", "r²SCAN+U+rVV10 single point, 6 runs (spin-polarised): from 8 s (15 atoms, 36 k-points) to 65 s (30 atoms, 9 k-points, light settings) on 4 vCPUs, summing to 4.2 min.", "r²SCAN+U+rVV10 single point, 12 runs (spin-polarised, light settings): from 6 s (15 atoms, 4×4×4 k-mesh) to 41 s (30 atoms, 32 k-points) on 16 vCPUs, summing to 3.5 min.", "r²SCAN+U+rVV10 search for the lowest filling of the orbitals, 2 runs (spin-polarised, light settings): 43 s (15 atoms, 9 k-points) and 54 s (30 atoms, 4 k-points) on 4 vCPUs (Intel Xeon).", "r²SCAN+U+rVV10 relaxation, 7 runs (spin-polarised): from 25 s (15 atoms, 288 k-points, 2 steps) to 56 s (30 atoms, 54 k-points, 7 steps) on 16 vCPUs, summing to 4.5 min.", "r²SCAN+U+rVV10 single point with band energies, 2 runs (30 atoms, 144 k-points, spin-polarised): 42 s (bands at 13 k-points) and 1.8 min (bands at 52 k-points) on 16 vCPUs (Intel Xeon).", "r²SCAN+U+rVV10 single point with density of states (30 atoms, 36 k-points, 288-point k-mesh for the density of states, spin-polarised): 66 s on 16 vCPUs (Intel Xeon).", "r²SCAN+U+rVV10+SOC single point with density of states (30 atoms, 36 k-points, 288-point k-mesh for the density of states): 6.4 min on 32 vCPUs (AMD EPYC).", "r²SCAN+U+rVV10+SOC single point with band energies (30 atoms, 36 k-points, bands at 10 k-points): 84 s on 16 vCPUs (Intel Xeon).", "Together these used 7.3 vCPU-hours."]}}